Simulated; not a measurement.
{"formula": "Os2MnAl", "space_group": "Fm-3m", "property": "magnetic ground state among collinear orders", "method": {"name": "r²SCAN", "program": "dft", "known_error": "On metals of V to Ni other than oxides and halides in our tests, it told rightly whether a magnet has a net moment or is an antiferromagnet in 82 of 96, made strong magnets' net moments 14% too large on average, and gave moments to 13 of 22 that have no magnetic order. Its competing phases and elements may have used any of our builds. Put on one zero, their energies agreed within 0.13 meV per atom in nine of ten, but about one magnetic run in fifty ended in another state."}, "notes": ["The moments are spins alone, and a site's is that within a sphere whose radius is about 0.4 of its atom's shortest bond.", "The values with spin–orbit coupling rest on a further run, with no atom moved and the spins started along c. All the others leave it out.", "Plain r²SCAN's moments in the antiferromagnetic metals that we tested were about right where the measured ones are large, but 1 to 2 μB too high where those are about 2 μB or less. Plain r²SCAN also gives moments, small or large, to many metals that have no magnetic order."], "caution": "Some of these results are doubtful; see the notes after them.", "values": {"magnetic_order": "antiferromagnetic", "kind_of_order_is_decided_in_this_method": true, "net_moment_μB_per_formula_unit": 0.0, "site_moments_μB": {"Os": [0.03, -0.03], "Mn": [2.73, -2.73]}, "with_spin_orbit": {"sizes_of_spin_moments_μB": {"Mn": 2.75}}, "without_it_on_the_same_k_points": {"sizes_of_spin_moments_μB": {"Mn": 2.74}}, "list_of_orders": [{"order": "the ground state's order (spins opposed in half of the Mn–Mn pairs at 4.22 Å and all at 5.96 Å)", "energy_meV_per_magnetic_atom": -42}, {"order": "spins opposed in 2/3 of the Mn–Mn pairs at 4.22 Å and 1/3 at 5.96 Å", "energy_meV_per_magnetic_atom": -25}, {"order": "spins opposed in 2/3 of the Mn–Mn pairs at 4.22 Å and none at 5.96 Å", "energy_meV_per_magnetic_atom": -22}, {"order": "parallel spins", "energy_meV_per_magnetic_atom": 0}]}, "structure": {"cell": {"a": 5.964}, "sites": [["Os", "8c", 0.25, 0.25, 0.25], ["Mn", "4a", 0, 0, 0], ["Al", "4b", 0.5, 0.5, 0.5]], "relaxed_in": "r²SCAN", "starting_structure": "a calculated one from the Open Quantum Materials Database"}, "ground_state": {"method": "r²SCAN", "program": "dft", "energy_above_hull_meV_per_atom": 0}, "notes_on_the_results": {"notes": ["By their coarse meshes of k-points, the list's energies can be several meV off.", "Spins are opposed in half of the Mn–Mn pairs at 4.22 Å and in all at 5.96 Å. The spins form alternating (111) layers, 3.4 Å apart.", "This is the lowest state found from eight collinear starts. The list's distances and energies, per Mn, are from rougher runs with fewer k-points, on the structure relaxed from parallel spins. With the two compared states relaxed and with the full k-points, this state lies 42 meV per Mn below parallel spins. The list leaves out the state without moments, which lies at +1491.", "In its magnetic order, a distortion strains the crystal by up to 0.2%, which is averaged out in the structure that is given."]}}